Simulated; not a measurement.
{"formula": "Ca3HgBr8", "space_group": "R-3m", "property": "band gap", "method": {"name": "HSE06, without phonons or spin–orbit coupling, but for the values that name the coupling", "program": "dft", "known_error": "In our tests on 150 semiconductors to which it gave 1 to 4 eV, HSE06 missed the measured gap by 0.3 eV on average, and was up to about 1 eV too narrow in ionic ones."}, "notes": ["The change that spin–orbit coupling makes to the gap is from HSE06 made self-consistent with it.", "Coordinates of k are in the reciprocal axes of the conventional cell."], "structure": {"cell": {"a": 8.34, "c": 18.828}, "sites": [["Ca", "9d", 0.5, 0, 0.5], ["Hg", "3b", 0, 0, 0.5], ["Br", "6c", 0, 0, 0.25], ["Br", "18h", 0.1637, 0.8363, 0.584]], "relaxed_in": "r²SCAN+rVV10", "starting_structure": "a calculated one from the Alexandria database"}, "values": {"band_gap_eV": 2.83, "gap_type": "indirect, but nearly direct", "valence_top_at": "zone-boundary point k = (0, 0.5, 1)", "conduction_bottom_at": "Γ", "least_direct_gap_eV": 2.85, "least_direct_gap_at": "Γ", "band_gap_with_spin_orbit_eV": 2.79, "gap_type_with_spin_orbit": "direct, or nearly so", "least_direct_gap_with_spin_orbit_eV": 2.79}, "ground_state": {"method": "r²SCAN+rVV10", "program": "dft", "energy_above_hull_meV_per_atom": 17, "band_gap_eV": 2.12, "band_gap_with_spin_orbit_eV": 2.09, "magnetic_order": "none"}, "notes_on_the_results": {"notes": ["The remaining notes are on the crystal's structure and ground state.", "The crystal's relaxation began in space group C2/m with 12 atoms in the primitive cell, and ended within 0.03 Å of the higher symmetry of space group R-3m."]}, "run_times": {"this_property": ["HSE06 single point with band energies, 2 runs (12 atoms): 6 s (12 k-points, bands at 1 k-point) and 12 s (3×3×3 k-mesh, bands at 5 k-points) on 16 vCPUs (AMD EPYC).", "HSE06+SOC single point with band energies (12 atoms, 12 k-points, bands at 1 k-point): 99 s on 16 vCPUs (Intel Xeon).", "Together these used 31 vCPU-minutes."]}}